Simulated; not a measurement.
{"formula": "MnCu4Ga", "space_group": "Cmmm", "property": "magnetic ground state among collinear orders", "method": {"name": "r²SCAN", "program": "dft", "known_error": "On metals of V to Ni other than oxides and halides in our tests, it told rightly whether a magnet has a net moment or is an antiferromagnet in 82 of 96, made strong magnets' net moments 14% too large on average, and gave moments to 13 of 22 that have no magnetic order. Its competing phases and elements may have used any of our builds. Put on one zero, their energies agreed within 0.13 meV per atom in nine of ten, but about one magnetic run in fifty ended in another state."}, "notes": ["The moments are spins alone, and a site's is that within a sphere whose radius is about 0.4 of its atom's shortest bond.", "A label such as Cu1 counts that element's sites, in the structure's order.", "The polarisation is averaged over about 0.1 eV.", "Moments that are too large can reverse the polarisation's sign, as they do in iron.", "In our tests r²SCAN made most magnetic metals' net moments too large, a few by over half. A weak moment can be several times too large, and even a large one may not be real."], "caution": "Some of these results are doubtful; see the notes after them.", "values": {"magnetic_order": "ferromagnetic", "kind_of_order_is_decided_in_this_method": true, "net_moment_μB_per_formula_unit": 3.85, "magnetisation_T": 0.6, "site_moments_μB": {"Mn": 3.78, "Cu1": 0.03, "Ga": -0.03}, "spin_polarisation_at_fermi_level_percent": 4, "list_of_orders": [{"order": "parallel spins", "energy_meV_per_magnetic_atom": 0}, {"order": "spins opposed in none of the Mn–Mn pairs at 4.24 Å and half at 4.66 Å", "energy_meV_per_magnetic_atom": 35}, {"order": "spins opposed in half of the Mn–Mn pairs at 4.24 Å and all at 4.66 Å", "energy_meV_per_magnetic_atom": 103}, {"order": "spins opposed in none of the Mn–Mn pairs at 4.24 Å and all at 4.66 Å", "energy_meV_per_magnetic_atom": 106}, {"order": "spins opposed in all of the Mn–Mn pairs at 4.24 Å and half at 4.66 Å", "energy_meV_per_magnetic_atom": 137}]}, "structure": {"cell": {"a": 4.244, "b": 8.289, "c": 4.234}, "sites": [["Mn", "2a", 0, 0, 0], ["Cu", "4i", 0, 0.3307, 0], ["Cu", "4j", 0, 0.1707, 0.5], ["Ga", "2c", 0.5, 0, 0.5]], "relaxed_in": "r²SCAN", "starting_structure": "a calculated one from the Alexandria database"}, "ground_state": {"method": "r²SCAN", "program": "dft", "energy_above_hull_meV_per_atom": 40}, "notes_on_the_results": {"notes": ["By their coarse meshes of k-points, the list's energies can be several meV off.", "This is the lowest state found from seven collinear starts. The list's distances and energies, per Mn, are from rougher runs with fewer k-points, on the structure relaxed from parallel spins. With the two compared states relaxed and with the full k-points, the best other state lies 29 meV per Mn higher. The best other state turns over less often than the simplest orders do, as with two layers up and two down, or unevenly, as with one spin in four. Against parallel spins, the lowest of the simplest lies at +99 meV per Mn with the full k-points. The list leaves out further states, from +121 up."]}}